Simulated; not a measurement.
{"formula": "In3Al2F9", "space_group": "R-3c", "property": "refractive index and optical absorption", "method": {"name": "r²SCAN by independent particles, moved to HSE06's gap, without excitons, local fields, phonons or spin–orbit coupling", "program": "dft", "known_error": "In our tests on 54 crystals with direct gaps over 1.2 eV, it missed the refractive index measured below the gap by 3% on average, while Abbe numbers were about a quarter too high, and absorption near the edge was often only half the measured."}, "notes": ["The onsets rest on HSE06's gap, which is too narrow in such halides, and leave out excitons, which lower a real edge and so take back part of that error. In our tests on five, that gap lay from 1.5 eV under the measured edge of absorption to 0.3 above it.", "Coordinates of k are in the reciprocal axes of the conventional cell.", "The remaining notes are on the crystal's structure and ground state.", "The gap of a halide in r²SCAN is typically 25 to 35% too narrow, by our tests."], "values": {"refractive_index_at_long_wavelengths": 1.76, "electronic_permittivity": 3.08, "refractive_index_at_589_nm": 1.81, "refractive_index_at_589_nm_by_polarisation": {"across c": 1.82, "along c": 1.8}, "birefringence_at_long_wavelengths": 0.018, "birefringence_at_589_nm": 0.016, "abbe_number": 19, "onset_of_direct_absorption_at_1_per_μm_eV": 4.78, "onset_above_band_gap_eV": 0.11, "onset_of_direct_absorption_at_10_per_μm_eV": 4.82, "direct_absorption_at_589_nm_per_μm": 0, "efficiency_of_an_ideal_solar_cell_0.5_μm_thick_by_direct_absorption_percent": 0.0}, "structure": {"cell": {"a": 10.413, "c": 14.195}, "sites": [["In", "18e", 0.3764, 0, 0.25], ["Al", "12c", 0, 0, 0.1564], ["F", "18e", 0.8693, 0, 0.25], ["F", "36f", 0.0105, 0.1516, 0.096]], "relaxed_in": "r²SCAN", "starting_structure": "a calculated one from the Alexandria database"}, "ground_state": {"method": "r²SCAN", "program": "dft", "energy_above_hull_meV_per_atom": 95, "magnetic_order": "none"}, "notes_on_the_results": {"notes": ["Every transition is moved up by 0.61 eV, which makes the least direct gap 4.77 eV, as in HSE06. The band gap in HSE06 is 4.66 eV, and without phonons nothing is absorbed between the two.", "The transition across r²SCAN's least direct gap, at a point near k = (0, 0, 0.86), is weak: its Kane energy 2|p|²/m is 0.52 eV, as a mean over polarisations (0.78 across c and 0.00 along c). That is summed over the 2 transitions within about 0.03 eV of the lowest. The first transition at that point whose mean Kane energy is 1 eV or more lies 0.18 eV higher. But absorption is strong just above that gap, so the transition across the least direct gap doesn't describe the edge.", "Up to 12 eV, the mean ε₂, smoothed by 0.1 eV, has a peak of 6.0 at 5.2 eV."]}, "run_times": {"this_property": ["HSE06 single point with band energies (28 atoms, 3×3×3 k-mesh, bands at 5 k-points): 42 s on 16 vCPUs (AMD EPYC).", "r²SCAN single point with independent-particle optics (28 atoms, 50 k-points, 200 bands, k·p interpolation between the k-points): 84 s on 4 vCPUs (AMD EPYC).", "r²SCAN single point with independent-particle optics (28 atoms, 50 k-points, 1 k-point for the optics, 51 empty bands): 28 s on 4 vCPUs (AMD EPYC).", "Together these used 19 vCPU-minutes."]}}